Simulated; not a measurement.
{"formula": "Al2O3", "crystal": "Al2O3", "space_group": "R-3c", "property": "how much a point defect lowers the lattice thermal conductivity", "of": {"defect": "Pt on Al's site", "site": "12c (0, 0, 0.1482)", "charge": -3, "unpaired_electrons": 0, "guest's_distance_from_that_site_in_r²SCAN_Å": 0.98, "masses_amu": {"Pt": 195.1, "Al": 27.0}, "1e20_per_cm3_as_percent_of_the_atoms": 0.085}, "series": ["Defects on Al's site in Al2O3, at a charge of −3, as scatterers of heat", "Pt on Al's site in Al2O3, at each charge, as a scatterer of heat", "Pt on Al's site in different crystals, at a charge of −3, as a scatterer of heat"], "method": {"programs": "VASP 6.6.1 for the forces, phono3py 4.13 for three-phonon scattering and the Boltzmann equation, FourPhonon 1.3 for four-phonon scattering, and our own scripts for the sum over the three lowest branches, isotope scattering (by Tamura's formula), relaxations, force constants and T-matrix", "steps": ["The defect's spin and starting structure were taken from a separate search of ours in VASP, among several structures. By that search's energies in r²SCAN, set against HSE06's band edges, this is its stable charge for Fermi levels from 6.23 to 7.11 eV above the valence-band top, in a gap of 8.11 eV.", "It was relaxed in r²SCAN in supercells of 80 and 160 sites, and from r²SCAN's structure in HSE06 and in PBEsol in 80, each at that method's own lattice constants, in a uniform background charge. Its distances and stretching constants are given for the large supercell in r²SCAN, and for the small one in the other two.", "In each of those, force constants were calculated for the guest and its first neighbours, and for any far-moved or spin-bearing atoms and their neighbours, by moves of ±0.02 Å, with symmetry used for equivalent atoms. In r²SCAN's small supercell that was done for the nearest 20 atoms, out to about the second neighbours, and every method takes the outer ones' part from there. HSE06 and PBEsol take the change from the small supercell to the large one from r²SCAN. Further out, to about 8 Å, the change in the force constants comes from the defect's strain and the pure crystal's third-order constants.", "Each phonon's rate of scattering is the T-matrix's, which holds to all orders for one defect in an endless crystal (after Mingo and others, 2010). It's averaged over the defect's orientations, multiplied by the concentration, and added to the phonon's other rates. A rate that is given for a frequency is a weighted mean over the phonons within about 12% of it, each scaled to it as the fourth power (or within about 20% and as the square, for the pure crystal's). So near a sharp resonance it can be far from the rate at that very frequency. Mass and bonds interfere, so their separate parts don't add up to the whole. A resonance here is a frequency at which one scattering channel's phase shift rises through an odd multiple of π/2, where that channel scatters as strongly as it can. It may be sharp or very broad, and is counted only if the shift goes on by at least 0.1π before it falls back. The shifts are found with the crystal's spectrum smoothed over about 0.2% of its highest frequency, so a resonance that needs a sharper feature of that spectrum, such as a flat band's edge, isn't counted. In 200 tests on coarser grids of frequencies and wavevectors, 96% gave the same result within 3%. In the others the lowest resonance moved by up to 60%, or was found on only one grid.", "The pure crystal was relaxed in each method, at 0 K and with no thermal expansion. HSE06's was relaxed in r²SCAN with the hybrid's change in the forces and stress added, as found in a supercell of 80 atoms.", "Its harmonic force constants come from moving each atom by ±0.02 Å, in r²SCAN in a supercell of 160 atoms. HSE06's and PBEsol's are those, plus the method's own difference from r²SCAN in 80 atoms. Each supercell has one k-point, away from Γ, and a cutoff of 420 eV. The dipoles' long-range part has VASP's Born charges in PBEsol, and the electronic permittivity in r²SCAN from our DFT code. It's multiplied by 1.01 in HSE06 and 0.92 in PBEsol, as fitted to their distant force constants.", "Its third- and fourth-order constants were fitted to the forces in small, randomly shaken supercells, in r²SCAN and in PBEsol. HSE06 has no fit of its own. It takes r²SCAN's, with the third order multiplied by 0.99, the ratio of the two methods' cubic forces in one shaken supercell.", "The conductivity is the lattice's alone, with three-phonon, four-phonon and natural isotope scattering, and is a mean over directions unless one is named. Relaxation times were summed over a mesh of 2,535 wavevectors, except in the three lowest branches, which our own script summed over 6,000 distinct ones that crowd towards Γ. There the three- and four-phonon rates are interpolated, with the three-phonon ones near Γ calculated on meshes two and four times as fine. For longer waves than were calculated, both are taken to fall as the square of the frequency. What the full solution of the Boltzmann equation adds to the relaxation times' result was taken from a mesh of 441 wavevectors, and the tunnelling between branches was added."], "known_error": "This method missed our pass mark against measurements at 300 K. For 11 impurities that give few free carriers, r²SCAN's added thermal resistivity is typically off by a factor of 1.6, either way, where the mark was 1.5. The worst three are off by 2.5 to 3, and the conductivity itself typically by 22%. Of 21 pairs of their samples that differ clearly, 15 are in the right order. A twelfth impurity gave no result. No oxide is in that check. It's much worse for dopants that give free carriers. For five in Si, 3C-SiC and GaN, the measured added resistivity is typically four times r²SCAN's, and can be far more, probably because the carriers' own scattering is left out. So these values aren't those of a crystal with that many free carriers. The change in the force constants is cut off beyond the nearest atoms, in every method alike. Against r²SCAN's own forces for a frozen sound wave, on ten dopants, that put the bonds' part of the scattering off by about 10% in the middle of the acoustic band, and by a typical factor of 1.5 (2.7 at worst) at the lowest frequencies tested, either way. Against published calculations of 12 defects, r²SCAN's added resistivity is within 40% for nine. For three shallow dopants it's about two to four times smaller than theirs, which we haven't explained."}, "results": {"r²SCAN": {"mean_conductivity_at_300_K_without_free_carriers_W_per_m_K": {"pure": 38.8, "1e17 per cm³": 38.8, "1e18 per cm³": 38.1, "1e19 per cm³": 33.8, "1e20 per cm³": 20.2, "1e21 per cm³": 7.59}, "defects_per_cm3_that_lower_it_by": {"a tenth": 7.1e+18, "half": 1.1e+20}, "with_1e20_defects_per_cm3": {"fall_at_300_K_percent": 48, "added_thermal_resistivity_at_300_K_m_K_per_kW": 24, "conductivity_at_300_K_with_part_of_the_scattering_W_per_m_K": {"the change of mass alone": 27.5, "the change of the bonds alone": 23.6}, "other_conductivities_W_per_m_K": {"across c, at 300 K": {"pure": 38.9, "with_defects": 20.6}, "along c, at 300 K": {"pure": 38.7, "with_defects": 19.5}, "at 200 K": {"pure": 76.0, "with_defects": 28.2}, "at 400 K": {"pure": 26.5, "with_defects": 16.4}, "at 600 K": {"pure": 16.7, "with_defects": 12.2}, "with boundaries that limit free paths to 20 nm, at 300 K": {"pure": 13.3, "with_defects": 9.09}, "with boundaries that limit free paths to 100 nm, at 300 K": {"pure": 22.5, "with_defects": 12.5}, "with boundaries that limit free paths to 1000 nm, at 300 K": {"pure": 32.2, "with_defects": 15.8}}, "below_which_half_of_the_heat_is_carried_by_relaxation_times_at_300_K": {"frequency_THz": {"pure": 5.1}, "free_path_nm": {"pure": 53}}, "mean_scattering_rates_of_phonons_at_300_K_per_ns": {"2 THz": {"by_the_defects": 28, "by_their_mass_alone": 5.0, "by_their_bonds_alone": 8.2, "in_the_pure_crystal": 33}, "3 THz": {"by_the_defects": 530, "by_their_mass_alone": 91, "by_their_bonds_alone": 52, "in_the_pure_crystal": 75}, "4 THz": {"by_the_defects": 180, "by_their_mass_alone": 570, "by_their_bonds_alone": 220, "in_the_pure_crystal": 130}, "6 THz": {"by_the_defects": 370, "by_their_mass_alone": 82, "by_their_bonds_alone": 380, "in_the_pure_crystal": 260}, "8 THz": {"by_the_defects": 280, "by_their_mass_alone": 69, "by_their_bonds_alone": 300, "in_the_pure_crystal": 360}, "12 THz": {"by_the_defects": 300, "by_their_mass_alone": 43, "by_their_bonds_alone": 300, "in_the_pure_crystal": 350}}}, "lowest_resonance": {"frequency_THz": 2.6}, "the_guest's_neighbours": [{"to": "1 O", "distance_Å": 1.96, "stretching_constant_eV_per_Å2": 20.9}, {"to": "1 O", "distance_Å": 1.99, "stretching_constant_eV_per_Å2": 17.9}, {"to": "1 O", "distance_Å": 2.36, "stretching_constant_eV_per_Å2": 4.0}, {"to": "1 O", "distance_Å": 2.69, "stretching_constant_eV_per_Å2": 3.1}, {"to": "1 O", "distance_Å": 2.94, "stretching_constant_eV_per_Å2": 1.3}, {"to": "1 O", "distance_Å": 2.98, "stretching_constant_eV_per_Å2": 0.8}], "Al's_neighbours_in_the_pure_crystal": [{"to": "3 O", "distance_Å": 1.85, "stretching_constant_eV_per_Å2": 6.7}, {"to": "3 O", "distance_Å": 1.97, "stretching_constant_eV_per_Å2": 1.5}], "principal_stiffnesses_against_moving_that_atom_alone_eV_per_Å2": {"Pt": [9.9, 16.4, 38.5], "Al in the pure crystal": [20.3, 23.0, 23.0]}}, "HSE06": {"mean_conductivity_at_300_K_without_free_carriers_W_per_m_K": {"pure": 36.7, "1e17 per cm³": 36.6, "1e18 per cm³": 36.0, "1e19 per cm³": 32.1, "1e20 per cm³": 19.6, "1e21 per cm³": 7.45}, "defects_per_cm3_that_lower_it_by": {"a tenth": 7.5e+18, "half": 1.2e+20}, "with_1e20_defects_per_cm3": {"fall_at_300_K_percent": 47, "added_thermal_resistivity_at_300_K_m_K_per_kW": 24, "conductivity_at_300_K_with_part_of_the_scattering_W_per_m_K": {"the change of mass alone": 26.3, "the change of the bonds alone": 22.8}, "other_conductivities_W_per_m_K": {"across c, at 300 K": {"pure": 36.7, "with_defects": 19.9}, "along c, at 300 K": {"pure": 36.6, "with_defects": 18.9}, "at 200 K": {"pure": 71.3, "with_defects": 27.2}, "at 400 K": {"pure": 25.2, "with_defects": 15.8}, "at 600 K": {"pure": 15.9, "with_defects": 11.7}, "with boundaries that limit free paths to 20 nm, at 300 K": {"pure": 12.9, "with_defects": 8.9}, "with boundaries that limit free paths to 100 nm, at 300 K": {"pure": 21.5, "with_defects": 12.2}, "with boundaries that limit free paths to 1000 nm, at 300 K": {"pure": 30.5, "with_defects": 15.4}}, "below_which_half_of_the_heat_is_carried_by_relaxation_times_at_300_K": {"frequency_THz": {"pure": 5.1}, "free_path_nm": {"pure": 51}}, "mean_scattering_rates_of_phonons_at_300_K_per_ns": {"2 THz": {"by_the_defects": 29, "by_their_mass_alone": 5.3, "by_their_bonds_alone": 8.3, "in_the_pure_crystal": 35}, "3 THz": {"by_the_defects": 510, "by_their_mass_alone": 100, "by_their_bonds_alone": 50, "in_the_pure_crystal": 80}, "4 THz": {"by_the_defects": 180, "by_their_mass_alone": 540, "by_their_bonds_alone": 200, "in_the_pure_crystal": 140}, "6 THz": {"by_the_defects": 370, "by_their_mass_alone": 79, "by_their_bonds_alone": 380, "in_the_pure_crystal": 280}, "8 THz": {"by_the_defects": 280, "by_their_mass_alone": 68, "by_their_bonds_alone": 290, "in_the_pure_crystal": 380}, "12 THz": {"by_the_defects": 300, "by_their_mass_alone": 42, "by_their_bonds_alone": 300, "in_the_pure_crystal": 380}}}, "lowest_resonance": {"frequency_THz": 2.6}, "the_guest's_neighbours": [{"to": "1 O", "distance_Å": 1.95, "stretching_constant_eV_per_Å2": 22.4}, {"to": "1 O", "distance_Å": 1.98, "stretching_constant_eV_per_Å2": 19.7}, {"to": "1 O"}, {"to": "1 O", "distance_Å": 2.68, "stretching_constant_eV_per_Å2": 3.3}, {"to": "1 O", "distance_Å": 2.92, "stretching_constant_eV_per_Å2": 1.3}, {"to": "1 O", "distance_Å": 2.94, "stretching_constant_eV_per_Å2": 1.0}], "Al's_neighbours_in_the_pure_crystal": [{"to": "3 O", "distance_Å": 1.85, "stretching_constant_eV_per_Å2": 6.4}, {"to": "3 O", "distance_Å": 1.97, "stretching_constant_eV_per_Å2": 1.4}], "principal_stiffnesses_against_moving_that_atom_alone_eV_per_Å2": {"Pt": [9.6, 15.8, 38.6], "Al in the pure crystal": [19.9, 22.7, 22.7]}}, "PBEsol": {"mean_conductivity_at_300_K_without_free_carriers_W_per_m_K": {"pure": 35.9, "1e17 per cm³": 35.8, "1e18 per cm³": 35.2, "1e19 per cm³": 31.3, "1e20 per cm³": 19.0, "1e21 per cm³": 7.18}, "defects_per_cm3_that_lower_it_by": {"a tenth": 7.2e+18, "half": 1.2e+20}, "with_1e20_defects_per_cm3": {"fall_at_300_K_percent": 47, "added_thermal_resistivity_at_300_K_m_K_per_kW": 25, "conductivity_at_300_K_with_part_of_the_scattering_W_per_m_K": {"the change of mass alone": 25.7, "the change of the bonds alone": 21.7}, "other_conductivities_W_per_m_K": {"across c, at 300 K": {"pure": 36.1, "with_defects": 19.4}, "along c, at 300 K": {"pure": 35.5, "with_defects": 18.2}, "at 200 K": {"pure": 69.5, "with_defects": 26.4}, "at 400 K": {"pure": 24.7, "with_defects": 15.4}, "at 600 K": {"pure": 15.6, "with_defects": 11.4}, "with boundaries that limit free paths to 20 nm, at 300 K": {"pure": 12.7, "with_defects": 8.77}, "with boundaries that limit free paths to 100 nm, at 300 K": {"pure": 21.2, "with_defects": 12.0}, "with boundaries that limit free paths to 1000 nm, at 300 K": {"pure": 29.9, "with_defects": 15.0}}, "below_which_half_of_the_heat_is_carried_by_relaxation_times_at_300_K": {"frequency_THz": {"pure": 5.0}, "free_path_nm": {"pure": 49}}, "mean_scattering_rates_of_phonons_at_300_K_per_ns": {"2 THz": {"by_the_defects": 43, "by_their_mass_alone": 6.0, "by_their_bonds_alone": 9.3, "in_the_pure_crystal": 36}, "3 THz": {"by_the_defects": 390, "by_their_mass_alone": 130, "by_their_bonds_alone": 75, "in_the_pure_crystal": 81}, "4 THz": {"by_the_defects": 270, "by_their_mass_alone": 470, "by_their_bonds_alone": 260, "in_the_pure_crystal": 140}, "6 THz": {"by_the_defects": 340, "by_their_mass_alone": 73, "by_their_bonds_alone": 370, "in_the_pure_crystal": 280}, "8 THz": {"by_the_defects": 270, "by_their_mass_alone": 66, "by_their_bonds_alone": 280, "in_the_pure_crystal": 360}, "12 THz": {"by_the_defects": 290, "by_their_mass_alone": 39, "by_their_bonds_alone": 290, "in_the_pure_crystal": 380}}}, "lowest_resonance": {"frequency_THz": 2.5}, "the_guest's_neighbours": [{"to": "1 O", "distance_Å": 1.95, "stretching_constant_eV_per_Å2": 21.3}, {"to": "1 O", "distance_Å": 1.98, "stretching_constant_eV_per_Å2": 19.1}, {"to": "1 O", "stretching_constant_eV_per_Å2": 4.0}, {"to": "1 O", "distance_Å": 2.69, "stretching_constant_eV_per_Å2": 2.9}, {"to": "1 O", "distance_Å": 2.95, "stretching_constant_eV_per_Å2": 1.1}, {"to": "1 O", "distance_Å": 2.96, "stretching_constant_eV_per_Å2": 0.8}], "Al's_neighbours_in_the_pure_crystal": [{"to": "3 O", "distance_Å": 1.86, "stretching_constant_eV_per_Å2": 6.4}, {"to": "3 O", "distance_Å": 1.97, "stretching_constant_eV_per_Å2": 1.6}], "principal_stiffnesses_against_moving_that_atom_alone_eV_per_Å2": {"Pt": [9.2, 15.0, 37.1], "Al in the pure crystal": [19.0, 21.7, 21.7]}}}, "structure": {"host": {"cell_in_Å": {"r²SCAN": {"a": 4.754, "c": 12.98}, "HSE06": {"a": 4.751, "c": 12.973}, "PBEsol": {"a": 4.773, "c": 13.008}}, "sites_in_r²SCAN": [["Al", "12c", 0.0, 0.0, 0.1482], ["O", "18e", 0.3063, 0.0, 0.25]], "starting_structure": "a measured one from the Crystallography Open Database"}, "the_guest's_place_in_r²SCAN_as_fractions_of_the_cell": [0.019, 0.095, 0.08], "nearby_atoms_in_r²SCAN_in_Å_from_the_guest_with_x_along_a_and_y_in_the_plane_of_a_and_b": [["Pt", 0.0, 0.0, 0.0], ["O", 1.46, 1.3, 0.05], ["O", -1.96, -0.37, 0.05], ["O", 0.99, -2.14, 0.02], ["Al", 0.09, 2.3, -0.75], ["O", -0.7, 0.97, 2.41], ["O", -0.75, 1.2, -2.31], ["Al", -2.16, 0.96, 1.39], ["Al", 0.13, -0.35, -2.76], ["Al", -2.31, 0.97, -1.27], ["O", -1.64, 2.32, 0.01], ["O", 1.88, -0.49, -2.14], ["O", 1.7, -0.38, 2.36], ["O", -0.81, -1.83, -2.15], ["O", -0.63, -1.73, 2.34], ["Al", 2.5, 0.9, 1.44], ["Al", -2.29, -1.84, -0.82], ["Al", 2.62, 1.05, -1.28]]}, "notes": {"on all the methods": ["These values are for this defect alone, spread at random, with no clusters or precipitates. The higher concentrations may be far more than the crystal can dissolve.", "A charged defect comes with free carriers or with other defects that balance its charge, and their own scattering is left out, as is any heat that carriers conduct. For a shallow dopant, the free carriers can scatter more than the dopant does.", "The charge's pull on the ions is included only within the supercell. In 16 tests in r²SCAN, carrying it on to 11 Å by Coulomb's law typically raised the added resistivity by about 10% (from −4 to +21%), so it's probably a little low here, unless other charges screen that pull. The rates at the lowest frequencies typically rose by half, and at most nearly threefold, while some others fell. In 56 more tests it moved the lowest resonance by over 10% in about a tenth, and at most by a factor of two.", "In r²SCAN the guest has moved 1.0 Å off the site of the Al that it replaces, so it isn't a plain substitution.", "Spin–orbit coupling is left out.", "In r²SCAN, the added resistivity at 1e20 per cm³ changes by 0.24% without the finest mesh of wavevectors, by relaxation times, and by 2.3% if the second neighbours' own force constants come from the strain alone.", "One of the pure crystal's shear moduli can be found from its long waves in two ways, which elasticity requires to agree. As speeds of sound, they differ by 7% in r²SCAN, probably from errors in the supercell's most distant force constants. ", "The pure crystal's own force constants and scattering rates were calculated once beforehand, in 304 core-hours, which the runs below leave out.", "VASP prints its BRMIX warning once in a charged cell's first, rough run, since that starts from neutral atoms' density. That one is harmless."]}, "run_times": ["r²SCAN relaxation in VASP, 2 runs (80 to 160 atoms): 545 to 1,186 s each on 16 vCPUs (AMD EPYC, Intel Xeon).", "r²SCAN force constants in VASP, 10 runs (80 to 160 atoms): 502 to 3,113 s each on 16 vCPUs (AMD EPYC, Intel Xeon).", "the change in the force constants, and the supercell's stability, 8 runs: 1 to 3 s each on 4 vCPUs (AMD EPYC).", "the T-matrix, and the Boltzmann equation in phono3py, 3 runs: 176 to 273 s each on 16 vCPUs (AMD EPYC, Intel Xeon).", "the scattering's phase shifts, for any resonances, 3 runs: 65 to 83 s each on 16 vCPUs (AMD EPYC).", "HSE06 relaxation in VASP (80 atoms): 869 s on 16 vCPUs (AMD EPYC).", "HSE06 force constants in VASP, 5 runs (80 atoms): 1,429 to 5,951 s each on 16 vCPUs (AMD EPYC, Intel Xeon).", "PBEsol relaxation in VASP (80 atoms): 163 s on 16 vCPUs (AMD EPYC).", "PBEsol force constants in VASP (80 atoms): 1,742 s on 16 vCPUs (Intel Xeon)."]}